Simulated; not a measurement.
{"formula": "Y3TeBr7", "space_group": "Cm", "property": "electric field gradients and quadrupole couplings", "method": {"name": "r²SCAN+rVV10", "program": "dft", "known_error": "In our tests on 74 crystals, 83 quadrupole couplings of various elements lay typically 10% from the measured ones, and within 25% four times in five, though small ones can be far off."}, "notes": ["The gradients are for atoms at rest. Vzz is the tensor's principal value of largest size. A coupling is the size of eQVzz/h, for the isotope's tabulated quadrupole moment Q (Stone, IAEA, INDC(NDS)-0833, 2021). A site's number counts its element's sites in the structure's order.", "Spin–orbit coupling is left out, which can move the gradients at and beside Te. In our tests it moved some heavy elements' by next to nothing, and Bi's in Bi₂Se₃ by over half.", "The remaining notes are on the crystal's structure and ground state.", "The gap of a halide in r²SCAN+rVV10 is typically 25 to 35% too narrow, by our tests.", "With spin–orbit coupling a gap in r²SCAN+rVV10 is usually too narrow, so it needn't be nearer the real one than the gap without."], "values": {"sites": {"Y1": {"Vzz_1e21_V_per_m2": 1.87, "asymmetry": 0.0}, "Y2": {"Vzz_1e21_V_per_m2": 2.17, "asymmetry": 0.19}, "Te": {"Vzz_1e21_V_per_m2": 2.1, "asymmetry": 0.43}, "Br1": {"Vzz_1e21_V_per_m2": -12.1, "asymmetry": 0.37, "Vzz_axis": "at 90° to its shortest bond (to Y)", "isotope": "79Br", "quadrupole_coupling_size_MHz": 90.6, "highest_NQR_line_MHz": 46.3}, "Br2": {"Vzz_1e21_V_per_m2": -2.71, "asymmetry": 0.13, "Vzz_axis": "along a", "isotope": "79Br", "quadrupole_coupling_size_MHz": 20.2, "highest_NQR_line_MHz": 10.1}, "Br3": {"Vzz_1e21_V_per_m2": -11.6, "asymmetry": 0.22, "Vzz_axis": "at 90° to its shortest bond (to Y)", "isotope": "79Br", "quadrupole_coupling_size_MHz": 86.7, "highest_NQR_line_MHz": 43.7}, "Br4": {"Vzz_1e21_V_per_m2": -11.6, "asymmetry": 0.18, "Vzz_axis": "at 89° to its shortest bond (to Y)", "isotope": "79Br", "quadrupole_coupling_size_MHz": 86.2, "highest_NQR_line_MHz": 43.3}, "Br5": {"Vzz_1e21_V_per_m2": -12.3, "asymmetry": 0.33, "Vzz_axis": "at 90° to its shortest bond (to Y)", "isotope": "79Br", "quadrupole_coupling_size_MHz": 92.1, "highest_NQR_line_MHz": 46.9}}}, "structure": {"cell": {"a": 12.854, "b": 8.277, "c": 9.551, "beta": 131.44}, "sites": [["Y", "2a", 0, 0, 0], ["Y", "4b", 0.2392, 0.2439, 0.489], ["Te", "2a", 0.3021, 0, 0.3258], ["Br", "2a", 0.1957, 0, 0.6502], ["Br", "2a", 0.7027, 0, 0.6682], ["Br", "2a", 0.7769, 0, 0.3357], ["Br", "4b", 0.0202, 0.2422, 0.815], ["Br", "4b", 0.4566, 0.2618, 0.1655]], "relaxed_in": "r²SCAN+rVV10", "starting_structure": "a calculated one from the Alexandria database"}, "ground_state": {"method": "r²SCAN+rVV10", "program": "dft", "energy_above_hull_meV_per_atom": 31, "magnetic_order": "none"}, "notes_on_the_results": {"notes": ["By Löwdin's projections, Br1's p orbital along the axis of Vzz holds 1.87 electrons, and the two across it 1.77 each on average; Br3's p orbital along the axis of Vzz holds 1.86 electrons, and the two across it 1.76 each on average; Br5's p orbital along the axis of Vzz holds 1.87 electrons, and the two across it 1.77 each on average. These counts move charge from anions to cations, so they compare only between sites with like neighbours, and to about 0.03 electron. In our tests an imbalance of under 0.2 electron followed the gradient poorly."]}, "run_times": {"this_property": ["r²SCAN+rVV10 single point with electric field gradients (11 atoms, 108 k-points): 17 s on 16 vCPUs (Intel Xeon).", "r²SCAN+rVV10 single point (11 atoms, 108 k-points): 36 s on 16 vCPUs (Intel Xeon).", "Together these used 14 vCPU-minutes."]}}